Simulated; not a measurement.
{"formula": "Sr2N", "space_group": "R-3m", "property": "phonon-limited electrical resistivity", "method": {"name": "Harmonic phonons and their coupling to the electrons by linear response in r²SCAN, without spin–orbit coupling, and then the Boltzmann equation, whose result our own script scales to the converged plasma energy", "program": "dft", "known_error": "In our tests it gave 0.35 to 1.6 times the measured resistivities of 37 compounds, and typically 0.85 times."}, "notes": ["The mesh of phonons stands for a supercell 13 Å wide. The electrons' smearing of 0.4 eV, with which the phonons were calculated, can hide a weak charge-density wave. For the sums over the Fermi surface, the phonons and their coupling were interpolated onto a much denser mesh.", "The resistivity that is given without an axis is the inverse of the conductivity's mean over directions, the mean free path is a mean too, and the plasma energy a root mean square.", "In our tests on 20 superconductors, λ in r²SCAN was typically 1.5 times the value inferred from experiment."], "caution": "Some of these results are doubtful; see the notes after them.", "structure": {"cell": {"a": 3.818, "c": 20.894}, "sites": [["Sr", "6c", 0, 0, 0.2681], ["N", "3a", 0, 0, 0]], "relaxed_in": "r²SCAN+rVV10", "starting_structure": "a calculated one from the Materials Project"}, "values": {"resistivity_300K_microohm_cm": 8.5, "resistivity_by_axis_300K_microohm_cm": {"a": 5.8, "c": 94}, "resistivity_rise_300K_percent_per_K": 0.38, "resistivity_77K_microohm_cm": 1.2, "resistivity_of_8nm_wire_along_best_of_three_axes_300K_microohm_cm": 28, "current_weighted_mean_free_path_300K_nm": 45, "drude_lifetime_300K_fs": 85, "electronic_thermal_conductivity_by_wiedemann_franz_300K_W_per_m_K": 87, "plasma_energy_eV": 2.6, "plasma_energy_by_axis_eV": {"a": 3.1, "c": 0.96}, "root_mean_square_fermi_speed_1e6_m_per_s": 0.52, "states_of_both_spins_at_fermi_level_per_eV_per_atom": 0.29, "electron_phonon_coupling_lambda": 0.08, "transport_electron_phonon_coupling": 0.05, "phonon_energy_below_which_half_of_the_transport_coupling_lies_meV": 18, "phonon_energy_below_which_half_of_the_resistivity_at_77K_lies_meV": 13}, "ground_state": {"method": "r²SCAN+rVV10", "program": "dft", "energy_above_hull_meV_per_atom": 0, "magnetic_order": "none"}, "notes_on_the_results": {"notes": ["The values aren't for the structure given, but for the one to which it relaxes again in r²SCAN without dispersion forces, where its volume is 1.6% larger.", "In μΩ cm, the resistivity is 1207 times the transport coupling, λ_tr, over the square of the plasma energy in eV, times 0.92 for how fully 300 K excites the phonons, and times 0.99 for the rest: the current favours the states that scatter least, and the bands change within kT of the Fermi level. The rise with temperature and the value at 77 K are by Ziman's formula, which at 77 K lay 10 to 80% above the full Boltzmann equation in our tests.", "The wire is a square one along a, the best of three directions at right angles, whose walls scatter every electron diffusely. Wires in other directions may differ: in our two tests on cubic metals, they gave up to 7% more in NiAl, and about twice as much in ReO₃.", "The mean free path isn't scaled to the converged plasma energy, and its convergence with the mesh for the Fermi surface wasn't checked. With an eighth of the points on the mesh for the Fermi surface, the resistivity comes out 2% higher, and the wire's differs by under 1%. The full mesh's density of states is within 3% of the converged one. The phonons' own mesh wasn't refined. The phonons were calculated directly at none of the wavevectors that would double the primitive cell, so an instability there could be missed."]}, "run_times": {"this_property": ["r²SCAN single point (3 atoms, 108 k-points): 5 s on 4 vCPUs (AMD EPYC).", "r²SCAN relaxation (3 atoms, 500 k-points, 5 steps): 11 s on 4 vCPUs (AMD EPYC).", "r²SCAN relaxation (3 atoms, 2,916 k-points, 2 steps): 8 s on 16 vCPUs (AMD EPYC).", "r²SCAN DFPT electron–phonon coupling with its ground state, Boltzmann resistivity and Eliashberg equations (3 atoms, 675 k-points, 25-point q-mesh, 12,800-point fine k- and q-mesh): 10 min on 16 vCPUs (AMD EPYC).", "Together these used 2.8 vCPU-hours."]}}